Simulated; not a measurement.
{"material": "amorphous Nb₇₁Bi₂₉ oxide", "nominal_atomic_percent": {"Bi": 9.03, "Nb": 22.12, "O": 68.85}, "how_its_cells_were_made": "The learned potential PET-MAD-S 1.6 cooled 6 melts of about 100 atoms (starting temperature 3800 to 4200 K) at 85 to 93 K/ps, with its pressure corrected to DFT's, to 45% of their starting temperature, and then to 300 K in a few ps. VASP, in r²SCAN+rVV10 without spin, then relaxed each glass's atoms and volume at 0 K. Springs kept the hot anions from pairing. So fast a quench leaves more disorder than a real glass has, and the composition may really crystallise or unmix.", "cell": "Number 2 of 6. One cell's values scatter about the glass's.", "atoms_in_the_cell": {"Bi": 9, "Nb": 21, "O": 66}, "structure": {"method": "A learned potential's quench, last relaxed in r²SCAN+rVV10 by our DFT code.", "cubic_cell_side_angstrom": 11.255, "positions_angstrom": {"Bi": [[2.74, 3.23, 5.45], [7.01, 10.41, 5.72], [1.62, 9.1, 0.08], [3.12, 3.38, 1.72], [8.74, 5.9, 3.0], [10.58, 1.57, 7.33], [3.81, 0.52, 10.7], [7.81, 10.31, 9.74], [3.71, 9.0, 4.61]], "Nb": [[10.37, 4.95, 5.99], [7.99, 2.47, 4.57], [1.41, 8.2, 7.11], [1.04, 6.03, 3.98], [7.46, 1.69, 0.36], [10.05, 11.04, 4.1], [6.84, 4.89, 9.59], [5.13, 7.87, 10.84], [4.09, 5.82, 7.69], [10.91, 0.34, 10.33], [1.77, 3.33, 9.14], [9.59, 8.02, 6.03], [10.65, 2.29, 2.04], [3.93, 6.3, 2.59], [7.0, 1.91, 8.01], [4.93, 0.92, 2.99], [10.61, 5.75, 9.01], [1.71, 0.25, 2.99], [7.2, 9.5, 2.11], [0.32, 5.57, 0.71], [4.28, 9.47, 8.35]], "O": [[6.7, 0.94, 9.85], [1.91, 9.26, 5.68], [5.93, 9.22, 9.4], [0.46, 4.51, 10.18], [0.06, 6.61, 2.34], [2.98, 4.91, 8.82], [4.29, 2.56, 3.53], [5.91, 6.03, 10.71], [5.99, 5.74, 8.07], [0.78, 6.76, 8.43], [0.66, 0.07, 4.65], [4.74, 4.79, 1.88], [10.6, 4.9, 3.97], [1.23, 2.22, 2.9], [7.22, 3.42, 10.97], [4.85, 9.36, 6.56], [4.24, 7.45, 9.09], [0.4, 1.93, 9.16], [6.9, 11.22, 7.61], [2.58, 4.84, 3.51], [7.87, 7.98, 2.94], [3.04, 7.08, 6.7], [10.79, 9.89, 11.03], [4.09, 4.58, 6.28], [8.97, 6.36, 5.05], [8.61, 5.39, 9.44], [0.32, 6.98, 5.48], [9.25, 3.52, 5.89], [5.77, 1.48, 1.32], [10.95, 0.22, 2.38], [5.99, 3.29, 8.73], [2.31, 9.16, 8.44], [11.02, 4.23, 7.78], [2.12, 5.44, 0.94], [10.32, 11.13, 8.55], [2.84, 2.61, 10.42], [8.03, 8.78, 6.62], [10.04, 9.17, 4.62], [8.5, 10.59, 3.03], [0.04, 1.8, 0.43], [5.08, 6.99, 3.72], [10.65, 6.71, 10.77], [3.99, 7.48, 1.05], [1.73, 11.13, 10.63], [8.73, 2.11, 1.67], [2.37, 7.35, 3.5], [7.4, 10.75, 0.61], [8.9, 0.36, 5.61], [7.65, 4.01, 3.73], [9.79, 1.89, 3.9], [2.23, 2.67, 7.47], [5.62, 10.14, 2.91], [3.25, 0.85, 1.76], [6.89, 2.36, 6.17], [10.6, 4.16, 1.49], [1.8, 9.88, 2.1], [6.64, 8.37, 0.55], [9.72, 6.33, 7.3], [1.08, 4.63, 5.58], [10.82, 8.76, 7.24], [3.43, 11.25, 4.11], [9.11, 0.9, 10.67], [8.76, 2.28, 8.26], [4.06, 0.01, 8.55], [3.83, 9.49, 10.75], [6.64, 1.23, 3.89]]}}, "density": {"method": "The volume that VASP's r²SCAN+rVV10 gave after the learned potential's quench.", "known_error": "It was 4% from the measured density (root mean square) in 45 oxide glasses and dense films.", "g_per_cm3": 5.69}, "thermal_conductivity": {"method": "Calculated by the harmonic theory of Allen and Feldman, in r²SCAN+rVV10 without spin, by our plane-wave PAW DFT code. That relaxed the cell's atoms again at its volume, to 0.003 eV/Å, and found its force constants by perturbation theory, at 500 eV and Γ. They were interpolated to 4×4×4 wavevectors, with the long-ranged forces of the Born charges. A mode's diffusivity sums its couplings to the others by the heat flux, and we gave that sum's delta function a Gaussian's standard deviation of 1.1 meV, which is four spacings of the lower half of the modes. The modes have Bose–Einstein statistics, and the structure is frozen at every temperature. Anharmonicity, the long free paths of sound waves, any electrons' heat and a film's interfaces are left out.", "known_error": "It usually reads low, and it failed its check on films. For about 55 bulk oxide glasses at room temperature, it gave a median 0.8 of the measured value, and 0.65 to 1.1 for eight in ten. About a quarter of those were measured as diffusivities, which we multiplied by our own heat capacities. For 19 oxide and nitride films the median was 0.8 too, but that range was 0.5 to 1.6, and it predicted the changes between one laboratory's films no better than assuming none. In–Zn and In–Ga–Zn oxides read 0.45 to 0.75, and no oxide of Hf or Zr could be checked. Other temperatures are nearly unchecked, and the cold values can be much lower still, as Si₃N₄'s was at 100 K.", "at_300_k_w_per_m_k": 0.683, "along_x_y_and_z_at_300_k_w_per_m_k": [0.702, 0.643, 0.704], "by_temperature_w_per_m_k": {"100 K": 0.335, "150 K": 0.466, "200 K": 0.563, "250 K": 0.632, "300 K": 0.683, "400 K": 0.748, "500 K": 0.784, "600 K": 0.807}}, "dielectric_response": {"method": "Perturbation theory in r²SCAN+rVV10 by our DFT code, on a shifted 2×2×2 mesh, with the ions' part from the harmonic modes at Γ. One soft mode can dominate that part in a cell.", "known_error": "These weren't themselves checked against measurements. In 356 oxide cells both constants were a median 2% above those of a method in VASP, whose static constant erred by about 25% against measured oxides. That one was 1.6 to 1.8 times too high for five of nine films with much La or Zr, and only 0.4 to 0.6 of the four highest measured constants, those of Nb₂O₅, SrTa₂O₆, LaLuO₃ and a bismuth borate.", "electronic_dielectric_constant": 4.84, "static_dielectric_constant": 29.2, "mean_born_charges_e": {"Bi": 4.42, "Nb": 6.22, "O": -2.58}}, "run_times": ["r²SCAN+rVV10 relaxation, perturbation theory with a field and Allen–Feldman sums in our DFT code (96 atoms): 605 s on 16 vCPUs (AMD EPYC)."]}